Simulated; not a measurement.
{"material": "amorphous SiO₂/largely crystalline HfO₂ with an oxide layer of 50% In and 50% Nb", "family": "dipole layers between amorphous silica and largely crystalline hafnia", "design": {"dopant": "Nb", "codopant": "In", "share": 50}, "added_cations_1e14_per_cm2": {"In": 3.63, "Nb": 3.63}, "method": "Learned potentials made this structure. NEP89 quenched the two films, and PET-MAD relaxed them, and then, with every mass set to 25 u, melted the middle of the stack at 5000 K, held it at 3200 K for 4.5 ps, cooled it to 1400 K in 9 ps and then to 100 K, and relaxed it. r²SCAN at 500 eV (PAW, Γ point, dipole correction) then relaxed it for up to 12 steps, towards 0.12 eV/Å. Atoms tagged 0 stayed where the potentials put them, and those tagged 2 moved as one body. The undoped stacks' and crystalline oxides' values were calculated beforehand in the DFT code, with the same PAW files. A threshold shift is the vacuum step of a blank, which is the same stack with a layer of HfO₂, less this stack's.", "check_against_measurements": "This method missed its check: for six elements, differences between mean shifts were 0.32 V off, where 0.25 was allowed and predicting no change gives 0.44. That supports a large change's direction, and not its size. The other quantities are unchecked. No measured shift was compared for In. No measured shift was compared for Nb.", "limits": "There is no silicon channel, gate metal or fixed charge, and the layer was put at the interface by hand. The potentials have no explicit long-range electrostatics. PET-MAD's energies favour large dipoles more than r²SCAN's do, so it probably exaggerates differences between layers. The slab's free faces can set its gap. The melt's height is fixed by an assumed volume for each oxide, which the added thickness mostly repeats.", "note": "This is one small glass. Its step scatters from glass to glass by 0.6 to 1.2 V, depending on the layer, so only the mean of many is a prediction. A state's shares are as the DFT code divides it among the atoms, and another division would give other shares.", "zero_of_the_shifts": "The blank only adds HfO₂ to HfO₂, which should shift nothing, yet its vacuum step lies 0.26 ± 0.05 V from that of the stack with no layer, for an unknown cause. So the zero of these shifts is unsure by about that much, and those from the blank were mostly more negative than the measured ones. This layer's mean shift is negative from the blank and positive from the stack with no layer, so the calculation doesn't show which way it moves a threshold.", "threshold_shift_of_all_cells_V": {"mean": -0.036, "standard_error": 0.068, "cells": 126, "mean_from_the_stack_with_no_layer": 0.229}, "r2SCAN": {"vacuum_step_hafnia_less_silica_eV": -1.295, "slab_gap_eV": 3.355, "highest_filled_state_shares": {"O": 0.95, "Si": 0.01, "Hf": 0.03, "Nb": 0.0, "In": 0.0}, "lowest_empty_state_shares": {"O": 0.35, "Si": 0.01, "Hf": 0.02, "Nb": 0.52, "In": 0.09}, "threshold_shift_V": -0.482, "largest_force_left_eV_per_angstrom": 0.112, "dopants": {"In": {"effective_coordination_number": 3.95, "oxygen_bond_angstrom": 2.076, "share_of_its_oxygens_on_Si": 0.73, "share_of_its_oxygens_on_Hf": 0.27}, "Nb": {"effective_coordination_number": 5.22, "oxygen_bond_angstrom": 1.97, "share_of_its_oxygens_on_Si": 0.35, "share_of_its_oxygens_on_Hf": 0.6}}, "Si_O_Si_bridges": 41, "oxygens_on_one_Si": 16, "O_O_bonds": 0}, "structure_from_the_learned_potentials": {"cell_angstrom": [10.5, 10.5, 30.0], "elements": "O O Si O Si Si Si O O O O Si O O O O O O O Si O Si O Si O Si Si O O Si O Si O O O O O Si O O Si O Si Si O O Si O O O O Si Si O O O Si O Si O O O O O O O O Si O Si Si O O O O O Hf O O Hf Hf Hf O O Hf O O O O O Hf O O Hf Hf Hf Hf O O O O O Hf O Hf O O O Hf O O O O O O O Hf Hf Hf Hf Hf O Hf Hf O O O O O O Hf O O Hf O O O Hf O O Hf O O O O O O O Nb Nb O O In In In In O O O Nb Nb O O O O O O O", "tags": "101011100100100101101010100100100100001110111010000001001110011101100010112121111111211222211212121111211221211222221111112121111111211112211111111111111111111111111111", "positions_angstrom": [[3.629, 1.408, 10.307], [4.858, 1.587, 7.898], [5.022, 6.919, 9.754], [4.294, 5.002, 6.977], [0.656, 3.366, 11.499], [3.35, 2.23, 11.702], [10.034, 5.172, 13.749], [9.667, 4.363, 6.381], [8.791, 8.791, 8.524], [2.273, 3.401, 11.342], [9.619, 6.216, 8.044], [8.195, 3.984, 7.002], [6.142, 10.302, 11.488], [8.882, 0.385, 5.43], [7.023, 5.058, 6.646], [10.207, 4.071, 10.378], [2.601, 3.229, 6.165], [1.711, 10.167, 14.834], [7.745, 3.083, 11.068], [2.325, 1.642, 6.266], [2.346, 2.194, 15.208], [7.65, 1.052, 6.276], [5.218, 8.142, 12.818], [9.894, 7.629, 8.781], [2.615, 1.207, 12.75], [5.708, 5.776, 7.234], [1.197, 8.036, 6.505], [9.457, 6.463, 12.86], [0.794, 8.129, 8.102], [0.125, 5.529, 6.951], [6.001, 8.101, 10.236], [8.999, 10.402, 8.53], [2.305, 1.253, 7.869], [2.659, 7.402, 12.891], [0.942, 1.291, 5.523], [7.701, 0.554, 7.828], [5.988, 5.991, 8.821], [3.509, 1.893, 8.776], [8.697, 0.802, 12.759], [7.761, 8.024, 12.075], [4.135, 6.828, 12.648], [0.524, 9.231, 5.652], [6.261, 8.755, 11.68], [2.689, 0.869, 14.333], [7.033, 9.942, 14.178], [8.339, 3.732, 8.599], [8.331, 4.352, 15.972], [3.242, 3.494, 8.785], [4.696, 9.592, 7.342], [5.389, 7.23, 6.572], [7.774, 2.646, 6.223], [4.857, 0.524, 6.641], [4.173, 8.086, 7.249], [8.085, 5.596, 10.701], [3.883, 7.493, 8.743], [3.593, 0.827, 5.657], [8.568, 4.085, 10.166], [8.634, 10.311, 16.211], [8.782, 6.853, 11.413], [1.544, 5.079, 7.611], [6.196, 0.616, 5.742], [6.82, 2.257, 13.967], [4.783, 2.761, 12.288], [9.899, 7.419, 10.398], [0.556, 6.672, 5.884], [9.144, 0.364, 10.093], [4.346, 6.309, 11.088], [10.387, 0.167, 6.01], [2.803, 8.039, 6.389], [2.924, 4.26, 7.38], [9.841, 0.496, 11.597], [10.269, 0.291, 7.62], [2.54, 2.767, 21.84], [8.497, 0.978, 21.692], [6.133, 4.465, 22.746], [7.513, 1.003, 18.443], [1.858, 6.211, 23.723], [5.092, 6.213, 21.303], [3.184, 4.606, 19.902], [1.538, 6.18, 20.055], [6.721, 6.456, 17.086], [3.68, 7.883, 17.815], [0.528, 0.667, 20.403], [8.57, 8.016, 21.772], [9.543, 0.962, 23.501], [5.024, 2.706, 21.341], [9.832, 2.61, 19.328], [6.131, 0.964, 22.754], [8.329, 2.712, 23.848], [3.188, 7.963, 23.685], [7.021, 6.217, 22.128], [4.234, 0.401, 14.478], [1.928, 2.906, 18.207], [1.858, 9.708, 23.727], [4.146, 7.973, 21.845], [7.021, 2.714, 22.129], [1.398, 2.525, 20.101], [8.327, 6.207, 23.844], [1.908, 4.543, 16.443], [0.57, 4.451, 20.494], [7.307, 3.069, 20.043], [2.162, 6.316, 18.111], [9.545, 4.463, 23.488], [0.42, 4.195, 12.861], [6.751, 2.809, 18.07], [3.184, 0.961, 23.674], [0.106, 2.705, 22.785], [3.238, 7.99, 19.909], [7.021, 9.715, 22.132], [8.568, 4.356, 21.772], [2.59, 6.249, 21.851], [8.326, 9.709, 23.854], [0.106, 6.21, 22.788], [0.105, 9.708, 22.796], [6.13, 7.964, 22.755], [0.818, 4.458, 24.561], [4.127, 4.468, 21.828], [4.085, 0.951, 21.804], [7.214, 9.573, 17.875], [9.002, 4.459, 19.768], [3.41, 4.45, 17.909], [8.769, 6.011, 16.223], [9.543, 7.963, 23.497], [9.075, 7.837, 19.735], [3.186, 4.464, 23.673], [0.587, 1.067, 17.213], [9.963, 3.96, 16.629], [2.621, 9.631, 21.867], [10.107, 6.011, 18.781], [4.022, 8.406, 15.866], [0.204, 9.695, 16.541], [5.094, 9.726, 21.29], [0.818, 0.963, 24.57], [9.105, 0.767, 19.737], [8.056, 7.73, 17.977], [4.878, 3.133, 17.732], [7.853, 6.202, 20.233], [1.857, 2.71, 23.721], [0.817, 7.957, 24.568], [7.674, 9.526, 20.041], [1.873, 9.693, 19.864], [6.67, 4.832, 15.667], [10.036, 1.81, 14.958], [2.995, 0.946, 20.035], [0.249, 1.825, 11.547], [0.445, 5.916, 14.842], [4.602, 5.652, 13.641], [0.208, 9.692, 11.895], [8.33, 1.205, 14.822], [0.367, 5.921, 16.787], [8.795, 4.319, 14.334], [9.707, 9.651, 18.545], [6.724, 1.622, 11.964], [1.209, 8.701, 13.339], [5.711, 4.01, 13.939], [8.248, 8.178, 14.335], [4.726, 6.005, 17.506], [5.598, 8.37, 18.165], [6.657, 7.819, 15.591], [0.952, 2.684, 16.434], [5.345, 9.542, 15.153], [0.567, 7.989, 20.288], [7.86, 2.66, 16.237], [5.881, 0.009, 16.594], [10.11, 8.808, 14.662], [2.142, 9.342, 17.894], [0.401, 7.723, 16.829], [7.72, 4.592, 17.945]]}, "structure_after_r2SCAN": {"cell_angstrom": [10.5, 10.5, 30.0], "elements": "O O Si O Si Si Si O O O O Si O O O O O O O Si O Si O Si O Si Si O O Si O Si O O O O O Si O O Si O Si Si O O Si O O O O Si Si O O O Si O Si O O O O O O O O Si O Si Si O O O O O Hf O O Hf Hf Hf O O Hf O O O O O Hf O O Hf Hf Hf Hf O O O O O Hf O Hf O O O Hf O O O O O O O Hf Hf Hf Hf Hf O Hf Hf O O O O O O Hf O O Hf O O O Hf O O Hf O O O O O O O Nb Nb O O In In In In O O O Nb Nb O O O O O O O", "tags": "101011100100100101101010100100100100001110111010000001001110011101100010112121111111211222211212121111211221211222221111112121111111211112211111111111111111111111111111", "positions_angstrom": [[3.688, 1.404, 10.292], [4.858, 1.587, 7.898], [5.045, 6.938, 9.739], [4.294, 5.002, 6.977], [0.786, 3.372, 11.352], [3.474, 2.26, 11.672], [10.127, 5.098, 13.658], [9.667, 4.363, 6.381], [8.791, 8.791, 8.524], [2.41, 3.444, 11.313], [9.619, 6.216, 8.044], [8.195, 3.984, 7.002], [6.272, 10.304, 11.453], [8.882, 0.385, 5.43], [7.023, 5.058, 6.646], [10.326, 4.097, 10.244], [2.601, 3.229, 6.165], [1.952, 10.124, 14.742], [7.936, 3.098, 11.117], [2.325, 1.642, 6.266], [2.629, 2.125, 15.185], [7.65, 1.052, 6.276], [5.356, 8.151, 12.794], [9.894, 7.629, 8.781], [2.737, 1.236, 12.71], [5.708, 5.776, 7.234], [1.197, 8.036, 6.505], [9.455, 6.399, 12.839], [0.794, 8.129, 8.102], [0.125, 5.529, 6.951], [6.019, 8.136, 10.184], [8.999, 10.402, 8.53], [2.305, 1.253, 7.869], [2.818, 7.38, 12.909], [0.942, 1.291, 5.523], [7.701, 0.554, 7.828], [5.988, 5.991, 8.821], [3.509, 1.893, 8.776], [8.92, 0.831, 12.705], [7.85, 8.017, 11.98], [4.287, 6.813, 12.647], [0.524, 9.231, 5.652], [6.368, 8.755, 11.62], [2.93, 0.83, 14.262], [7.306, 9.888, 14.108], [8.339, 3.732, 8.599], [8.519, 4.284, 15.938], [3.242, 3.494, 8.785], [4.696, 9.592, 7.342], [5.389, 7.23, 6.572], [7.774, 2.646, 6.223], [4.857, 0.524, 6.641], [4.173, 8.086, 7.249], [8.152, 5.589, 10.638], [3.883, 7.493, 8.743], [3.593, 0.827, 5.657], [8.676, 4.09, 10.135], [8.858, 10.245, 16.14], [8.842, 6.829, 11.371], [1.544, 5.079, 7.611], [6.196, 0.616, 5.742], [6.976, 2.172, 13.93], [4.925, 2.76, 12.237], [9.978, 7.404, 10.389], [0.556, 6.672, 5.884], [9.154, 0.37, 10.079], [4.433, 6.31, 11.084], [10.387, 0.167, 6.01], [2.803, 8.039, 6.389], [2.924, 4.26, 7.38], [9.999, 0.512, 11.495], [10.269, 0.291, 7.62], [2.836, 2.682, 21.633], [8.777, 0.896, 21.475], [6.42, 4.379, 22.53], [7.734, 0.923, 18.334], [2.146, 6.125, 23.507], [5.386, 6.129, 21.081], [3.475, 4.544, 19.701], [1.822, 6.088, 19.876], [6.926, 6.421, 16.974], [3.914, 7.763, 17.623], [0.813, 0.579, 20.264], [8.856, 7.905, 21.559], [9.831, 0.876, 23.285], [5.31, 2.615, 21.123], [10.086, 2.514, 19.188], [6.419, 0.878, 22.538], [8.617, 2.626, 23.632], [3.475, 7.877, 23.469], [7.308, 6.131, 21.912], [4.472, 0.342, 14.306], [2.156, 2.854, 18.059], [2.146, 9.622, 23.511], [4.439, 7.887, 21.636], [7.309, 2.627, 21.913], [1.655, 2.43, 19.94], [8.615, 6.12, 23.628], [2.095, 4.457, 16.266], [0.841, 4.373, 20.302], [7.552, 3.06, 19.857], [2.397, 6.225, 17.919], [9.832, 4.377, 23.272], [0.466, 4.147, 12.716], [6.953, 2.707, 17.94], [3.471, 0.874, 23.458], [0.394, 2.618, 22.569], [3.529, 7.916, 19.696], [7.309, 9.628, 21.916], [8.854, 4.291, 21.562], [2.893, 6.169, 21.646], [8.614, 9.622, 23.638], [0.393, 6.124, 22.572], [0.393, 9.622, 22.58], [6.418, 7.878, 22.539], [1.106, 4.372, 24.345], [4.422, 4.384, 21.619], [4.369, 0.862, 21.588], [7.426, 9.501, 17.73], [9.276, 4.376, 19.564], [3.642, 4.352, 17.713], [8.991, 5.96, 16.079], [9.831, 7.877, 23.281], [9.372, 7.742, 19.526], [3.473, 4.378, 23.457], [0.819, 0.991, 17.166], [10.175, 3.895, 16.56], [2.92, 9.545, 21.656], [10.362, 5.951, 18.604], [4.252, 8.323, 15.688], [0.476, 9.638, 16.399], [5.391, 9.641, 21.061], [1.105, 0.877, 24.354], [9.412, 0.655, 19.536], [8.342, 7.71, 17.769], [5.09, 3.022, 17.556], [8.098, 6.115, 19.996], [2.145, 2.623, 23.505], [1.104, 7.871, 24.352], [7.961, 9.428, 19.852], [2.142, 9.608, 19.667], [6.862, 4.764, 15.58], [10.284, 1.712, 14.911], [3.274, 0.856, 19.818], [0.421, 1.819, 11.322], [0.626, 5.838, 14.669], [4.808, 5.631, 13.595], [0.386, 9.712, 11.74], [8.54, 1.136, 14.738], [0.606, 5.854, 16.607], [8.962, 4.191, 14.291], [10.052, 9.539, 18.416], [6.888, 1.606, 11.924], [1.396, 8.742, 13.183], [5.9, 3.965, 13.884], [8.488, 8.086, 14.278], [4.928, 5.903, 17.292], [5.874, 8.163, 17.98], [6.842, 7.721, 15.428], [1.144, 2.594, 16.317], [5.559, 9.458, 14.984], [0.862, 7.892, 20.116], [8.078, 2.56, 16.147], [6.049, -0.116, 16.48], [10.315, 8.836, 14.511], [2.402, 9.252, 17.704], [0.674, 7.656, 16.618], [7.974, 4.488, 17.74]]}, "run_times": ["melt and quench of 2 cells with the learned potential PET-MAD, 64 runs (168 atoms): 4,223 to 6,777 s each on 4 vCPUs (AMD EPYC).", "r²SCAN relaxation, 127 runs (168 atoms): 143 to 1,041 s each on 16 vCPUs (AMD EPYC, Intel Xeon).", "HSE06 single point, 4 runs (168 atoms): 606 to 761 s each on 16 vCPUs (AMD EPYC, Intel Xeon)."]}